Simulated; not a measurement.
{"subject": "A step of wet etching: the Ge–O bond of Ge(OH)F₂–OGe(OH)₃, attacked in water by H₃O⁺ (hydrolysis), with 3 further water molecules", "context": "The cluster is a free molecule that stands for one site of GeO₂, with no lattice to hold it. The etchant is met in acid baths. Clusters and etchants are crossed systematically, so this needn't be a workable etch, and one step's rate isn't a film's etch rate.", "cluster_smiles": "[OH][Ge]([OH])([OH])[O:2][Ge:1]([OH])([F])[F]", "etchant_smiles": "[OH3+:3]", "numbered_atoms": "1 is the centre, 2 leaves it, and 3 or an atom like it attacks. Protons on N, O, S and halogens are free to move, so the names are of the starting forms.", "total_charge": 1, "method": {"search": "A learned potential (OrbMol-v2), with a correction for the solvent that we fitted to DFT, searched at random for the complexes, intermediates and saddles, with protons passing directly or by way of the other molecules. It kept only paths on which the named etchant breaks the named bond, though a water may bind the centre too, and which leave the cluster's other bonds whole. So an attack by another of the molecules, on another bond or on a capping group may be faster. Most of that search ran on a quicker network that we taught to copy the potential, which then refined the lowest. All structures are closed shells, so no path by way of radicals, or of the solid's own electrons and holes, was searched.", "structures_and_vibrations": "B3LYP-D4 in PySCF, in a C-PCM continuum of water with SMD's radii (but at least 2 Å for metals), then converged the lowest candidates, followed each saddle downhill to both its ends by relaxations in short steps, and gave the vibrations, by differences of its forces. Its basis is def2-SVP on H to F, and def2-TZVP on heavier atoms without the main groups' f functions, with diffuse functions on N, chalcogens and halogens. Every structure, vibration and energy here is from DFT or beyond. ", "energies": "Final energies are single points by PySCF, in the def2-TZVPD basis with density fitting, in SMD's continuum of water at 25 °C, with SMD18's radii for Br and I and at least 2 Å for each metal. Elements past Kr have def2's scalar-relativistic core potentials, and there is no other relativity, no spin–orbit coupling and no counterpoise correction. The second continuum is C-PCM, with 1.2 times the van der Waals radii (1.32 Å for H, and at least 2.4 Å for metals) and no surface tensions. The values in a vacuum are on the same structures. There most ions with two or more negative charges don't bind their last electrons, which only the basis holds in. CCSD(T) is a composite estimate of its basis limit in a vacuum, with ωB97M-V's solvation energy added: Hartree–Fock in quadruple zeta, MP2's correlation extrapolated from triple and quadruple zeta (both by PySCF), and Psi4's DLPNO-CCSD(T) less its local MP2 in triple zeta, with its normal cut-offs, but for a tight one on pairs and looser ones on triples. The bases are jun-cc-pV(n+d)Z for H, B to F and Al to Cl, cc-pwCVnZ for the d block, and aug-cc-pwCVnZ less its highest diffuse shell for the heavier p block, with core potentials from Cu on. The d block's outer cores and the heavier p block's d shells are correlated, and other cores are frozen. On 14 small reactions of ours, the local approximation was 0.014 eV (0.6% of their mean size) from canonical CCSD(T) on average, and at most 0.04 eV (3%), and bound every complex a little too weakly.", "charges_and_bond_orders": "Charges, Wiberg's bond orders (both in intrinsic atomic orbitals) and frontier levels are ωB97M-V's in SMD. Atoms are numbered by their lines in that point's own structure, and angles are in degrees.", "free_energies": "A free energy adds to each method's energy the zero-point and thermal terms of a rigid rotor and harmonic oscillator, with Grimme's free-rotor entropy for soft modes, at 1 mol/L. Each state is the lowest arrangement that was found for it, with no symmetry number or entropy of conformers, so values are for one bond. Changes of conformer and of hydrogen bonds, the moves of protons away from an intermediate's centre or within the reactants' and products' complexes, and a metal's uptake of water are all taken to be fast.", "barriers_and_rates": "The barrier is the largest rise in free energy along the path, from the separate reactants, their complex, or any intermediate that is reached before that rise's top. B3LYP-D4, with estimated thermal terms, judges which minima off the path are so reached. But where such a minimum seemed deep enough to raise the barrier, and its way in lay within about 30 kJ/mol of that top, ωB97M-V at 25 °C settles it for all methods. Every method's barrier is along the path that is lowest by ωB97M-V, which needn't be its own lowest. Rates are Eyring's, with no tunnelling or recrossing. The continuum is that of pure water at 25 °C at every temperature, which is a rough stand-in for a hot or concentrated bath, and its own entropy is counted in the energy. Bringing molecules together costs a gas's entropy here, so a barrier from the separate reactants probably grows too fast with temperature, by roughly 15 kJ/mol in 100 K, and these rates give no reliable activation energy."}, "known_errors": "These calculations missed their check against measurements, in every method. On 31 measured rates of molecules in water, ωB97M-V's barriers are 13 kJ/mol (17%) off on average, which is over a hundredfold in rate. It orders 49 of 53 clearly different pairs of molecules' rates rightly, but its differences are about as far off as the measured ones are large. Against 19 etch rates of Si, Ge and their compounds, each taken as one site's barrier, it's 27 kJ/mol (30%) off, and orders only 16 of 21 clear pairs rightly, so it doesn't predict selectivities. Its 22 activation energies are 30 kJ/mol (51%) too low on average. No molecule tested an oxidation, fluoride's attack on Si, or any bond of Si or Ge but Si–O, and nothing tested HfO₂, ZrO₂, a low-k film or any III–V compound but AlN. H₃O⁺ has to stay beside the bond, and one of its own few waters attacks, so its barrier is probably higher than in a bath. Water's own path also runs in such a bath, so a barrier above water's doesn't mean that this etchant slows the step. In our own tests, three new searches in place of the one, with an earlier and less thorough way of following them up, moved 102 barriers by 4 kJ/mol (6%) on average, 13 of them by over 10, and by at most 26. Converging and vibrating the structures again in a triple-zeta basis on every atom moved 21 smaller cases' barriers by 1.2 kJ/mol (1.4%) on average, and by at most 4. The forces leave out the grid's response. Adding it, on a finer grid, moved 34 structures' free energies by 0.3 kJ/mol on average (0.4% of a typical barrier), and by at most 3.", "separate_reactants": {"about": "The zero of every level is the cluster alone at 1 mol/L, and the etchant together with its waters at 1 mol/L, each in the continuum.", "cluster": {"centre": "Ge6", "centre's_charge": 1.93, "centre's_neighbours": [{"atoms": "Ge6–O5", "group": "O(Ge), which leaves", "length_ang": 1.744, "bond_order": 0.81, "charge": -0.93, "hydrogen_bonds_accepted": 0}, {"atoms": "Ge6–O7", "group": "OH", "length_ang": 1.748, "bond_order": 0.84, "charge": -0.85, "hydrogen_bonds_accepted": 0, "angle_from_the_leaving_atom": 116}, {"atoms": "Ge6–F8", "group": "F", "length_ang": 1.743, "bond_order": 0.66, "charge": -0.56, "hydrogen_bonds_accepted": 0, "angle_from_the_leaving_atom": 109}, {"atoms": "Ge6–F9", "group": "F", "length_ang": 1.743, "bond_order": 0.66, "charge": -0.56, "hydrogen_bonds_accepted": 0, "angle_from_the_leaving_atom": 109}], "highest_filled_eV": -11.834, "lowest_empty_eV": 0.114}, "etchant_with_its_waters": {"molecules": "H₃O⁺ + 3 H₂O", "highest_filled_eV": -12.24, "imaginary_modes_counted_as_real_per_cm": ["30i"]}}, "mechanism": "associative: the centre takes a new group, and the bond breaks afterwards", "lowest_path_found": [{"point": "the reactants' complex", "molecules": "Ge₂H₄O₅F₂ + H₃O⁺ + 3 H₂O", "energy_without_thermal_terms_by_ωB97M-V_kJ_per_mol": -47.7, "centre": "Ge6", "centre's_charge": 1.93, "centre's_neighbours": [{"atoms": "Ge6–O5", "group": "O(Ge), which leaves", "length_ang": 1.738, "bond_order": 0.81, "charge": -0.92, "hydrogen_bonds_accepted": 0}, {"atoms": "Ge6–O7", "group": "OH", "length_ang": 1.751, "bond_order": 0.81, "charge": -0.82, "hydrogen_bonds_accepted": 1, "angle_from_the_leaving_atom": 118}, {"atoms": "Ge6–F8", "group": "F", "length_ang": 1.743, "bond_order": 0.66, "charge": -0.55, "hydrogen_bonds_accepted": 0, "angle_from_the_leaving_atom": 106}, {"atoms": "Ge6–F9", "group": "F", "length_ang": 1.739, "bond_order": 0.66, "charge": -0.55, "hydrogen_bonds_accepted": 0, "angle_from_the_leaving_atom": 111}]}, {"point": "saddle 1", "what": "Between the two ends of its descents, Ge6–O11 forms.", "unstable_mode_per_cm": "47i", "that_mode_mostly_changes": ["Ge6–O11"], "free_energy_at_25_C_kJ_per_mol": {"ωB97M-V": 45.1, "PBE0-D3(BJ)": 41.0, "r²SCAN-D4": 36.8, "LC-ωPBE-D3(BJ)": 50.8, "ωB97M-V in C-PCM": 57.9}, "energy_without_thermal_terms_by_ωB97M-V_kJ_per_mol": -42.8, "centre": "Ge6", "centre's_charge": 1.91, "centre's_neighbours": [{"atoms": "Ge6–O5", "group": "O(Ge), which leaves", "length_ang": 1.743, "bond_order": 0.8, "charge": -0.92, "hydrogen_bonds_accepted": 0}, {"atoms": "Ge6–O7", "group": "OH", "length_ang": 1.75, "bond_order": 0.81, "charge": -0.82, "hydrogen_bonds_accepted": 1, "angle_from_the_leaving_atom": 120}, {"atoms": "Ge6–F8", "group": "F", "length_ang": 1.741, "bond_order": 0.66, "charge": -0.55, "hydrogen_bonds_accepted": 0, "angle_from_the_leaving_atom": 111}, {"atoms": "Ge6–F9", "group": "F", "length_ang": 1.751, "bond_order": 0.64, "charge": -0.57, "hydrogen_bonds_accepted": 0, "angle_from_the_leaving_atom": 105}, {"atoms": "Ge6–O11", "group": "OH₂", "length_ang": 2.975, "bond_order": 0.06, "charge": -0.74, "hydrogen_bonds_accepted": 1, "angle_from_the_leaving_atom": 77}]}, {"point": "intermediate 1", "what": "an adduct", "molecules": "Ge₂H₆O₆F₂ + H₃O⁺ + 2 H₂O", "free_energy_at_25_C_kJ_per_mol": {"ωB97M-V": 22.6, "PBE0-D3(BJ)": 18.9, "r²SCAN-D4": 13.1, "LC-ωPBE-D3(BJ)": 24.5, "ωB97M-V in C-PCM": 32.6}, "energy_without_thermal_terms_by_ωB97M-V_kJ_per_mol": -64.1, "centre": "Ge6", "centre's_charge": 1.86, "centre's_neighbours": [{"atoms": "Ge6–O5", "group": "O(Ge), which leaves", "length_ang": 1.768, "bond_order": 0.73, "charge": -0.92, "hydrogen_bonds_accepted": 0}, {"atoms": "Ge6–O7", "group": "OH", "length_ang": 1.797, "bond_order": 0.71, "charge": -0.82, "hydrogen_bonds_accepted": 1, "angle_from_the_leaving_atom": 126}, {"atoms": "Ge6–F8", "group": "F", "length_ang": 1.811, "bond_order": 0.55, "charge": -0.61, "hydrogen_bonds_accepted": 0, "angle_from_the_leaving_atom": 95}, {"atoms": "Ge6–F9", "group": "F", "length_ang": 1.762, "bond_order": 0.63, "charge": -0.57, "hydrogen_bonds_accepted": 0, "angle_from_the_leaving_atom": 115}, {"atoms": "Ge6–O13", "group": "OH₂", "length_ang": 2.0, "bond_order": 0.41, "charge": -0.69, "hydrogen_bonds_accepted": 0, "angle_from_the_leaving_atom": 87}]}, {"point": "saddle 2", "what": "Between the two ends of its descents, Ge6–O10 forms.", "unstable_mode_per_cm": "61i", "that_mode_mostly_changes": ["Ge6–O10"], "free_energy_at_25_C_kJ_per_mol": {"ωB97M-V": 52.4, "PBE0-D3(BJ)": 57.7, "r²SCAN-D4": 46.6, "LC-ωPBE-D3(BJ)": 60.3, "ωB97M-V in C-PCM": 65.2}, "energy_without_thermal_terms_by_ωB97M-V_kJ_per_mol": -37.3, "centre": "Ge6", "centre's_charge": 1.81, "centre's_neighbours": [{"atoms": "Ge6–O5", "group": "O(Ge), which leaves", "length_ang": 1.802, "bond_order": 0.69, "charge": -0.92, "hydrogen_bonds_accepted": 0}, {"atoms": "Ge6–O7", "group": "OH₂", "length_ang": 2.051, "bond_order": 0.38, "charge": -0.69, "hydrogen_bonds_accepted": 0, "angle_from_the_leaving_atom": 91}, {"atoms": "Ge6–F8", "group": "F", "length_ang": 1.785, "bond_order": 0.57, "charge": -0.6, "hydrogen_bonds_accepted": 0, "angle_from_the_leaving_atom": 101}, {"atoms": "Ge6–F9", "group": "F", "length_ang": 1.8, "bond_order": 0.55, "charge": -0.61, "hydrogen_bonds_accepted": 0, "angle_from_the_leaving_atom": 91}, {"atoms": "Ge6–O10", "group": "OH₂", "length_ang": 2.527, "bond_order": 0.14, "charge": -0.67, "hydrogen_bonds_accepted": 1, "angle_from_the_leaving_atom": 77}, {"atoms": "Ge6–O13", "group": "OH", "length_ang": 1.793, "bond_order": 0.75, "charge": -0.86, "hydrogen_bonds_accepted": 0, "angle_from_the_leaving_atom": 154}]}, {"point": "intermediate 2", "what": "an adduct", "molecules": "Ge₂H₈O₇F₂ + H₃O⁺ + H₂O", "free_energy_at_25_C_kJ_per_mol": {"ωB97M-V": 14.4, "PBE0-D3(BJ)": 20.6, "r²SCAN-D4": 4.5, "LC-ωPBE-D3(BJ)": 20.4, "ωB97M-V in C-PCM": 20.9}, "energy_without_thermal_terms_by_ωB97M-V_kJ_per_mol": -72.5, "centre": "Ge6", "centre's_charge": 1.79, "centre's_neighbours": [{"atoms": "Ge6–O5", "group": "O(Ge), which leaves", "length_ang": 1.833, "bond_order": 0.62, "charge": -0.95, "hydrogen_bonds_accepted": 0}, {"atoms": "Ge6–O7", "group": "OH₂", "length_ang": 2.019, "bond_order": 0.4, "charge": -0.67, "hydrogen_bonds_accepted": 0, "angle_from_the_leaving_atom": 96}, {"atoms": "Ge6–F8", "group": "F", "length_ang": 1.813, "bond_order": 0.54, "charge": -0.62, "hydrogen_bonds_accepted": 0, "angle_from_the_leaving_atom": 91}, {"atoms": "Ge6–F9", "group": "F", "length_ang": 1.82, "bond_order": 0.53, "charge": -0.62, "hydrogen_bonds_accepted": 0, "angle_from_the_leaving_atom": 176}, {"atoms": "Ge6–O10", "group": "OH", "length_ang": 1.861, "bond_order": 0.58, "charge": -0.81, "hydrogen_bonds_accepted": 1, "angle_from_the_leaving_atom": 92}, {"atoms": "Ge6–O13", "group": "OH₂", "length_ang": 1.985, "bond_order": 0.42, "charge": -0.66, "hydrogen_bonds_accepted": 0, "angle_from_the_leaving_atom": 88}]}, {"point": "saddle 3", "what": "Between the two ends of its descents, H23 moves from O12 to O5.", "unstable_mode_per_cm": "434i", "that_mode_mostly_changes": ["O12–H23", "O5–H23"], "free_energy_at_25_C_kJ_per_mol": {"ωB97M-V": 15.0, "PBE0-D3(BJ)": 22.5, "r²SCAN-D4": 4.4, "LC-ωPBE-D3(BJ)": 21.0, "ωB97M-V in C-PCM": 17.4}, "energy_without_thermal_terms_by_ωB97M-V_kJ_per_mol": -59.6, "note": "By ωB97M-V, with the thermal terms, it lies under a neighbouring minimum, and so is no barrier from that side.", "centre": "Ge6", "centre's_charge": 1.8, "centre's_neighbours": [{"atoms": "Ge6–O5", "group": "OH(Ge), which leaves", "length_ang": 1.915, "bond_order": 0.5, "charge": -0.84, "hydrogen_bonds_accepted": 0}, {"atoms": "Ge6–O7", "group": "OH", "length_ang": 1.824, "bond_order": 0.66, "charge": -0.87, "hydrogen_bonds_accepted": 1, "angle_from_the_leaving_atom": 88}, {"atoms": "Ge6–F8", "group": "F", "length_ang": 1.799, "bond_order": 0.56, "charge": -0.61, "hydrogen_bonds_accepted": 0, "angle_from_the_leaving_atom": 88}, {"atoms": "Ge6–F9", "group": "F", "length_ang": 1.808, "bond_order": 0.55, "charge": -0.61, "hydrogen_bonds_accepted": 0, "angle_from_the_leaving_atom": 175}, {"atoms": "Ge6–O10", "group": "OH₂", "length_ang": 1.973, "bond_order": 0.43, "charge": -0.66, "hydrogen_bonds_accepted": 0, "angle_from_the_leaving_atom": 93}, {"atoms": "Ge6–O13", "group": "OH₂", "length_ang": 2.018, "bond_order": 0.4, "charge": -0.66, "hydrogen_bonds_accepted": 0, "angle_from_the_leaving_atom": 87}], "other_changing_bonds": [{"atoms": "O5–H23", "length_ang": 1.196, "bond_order": 0.42}, {"atoms": "O12–H23", "length_ang": 1.217, "bond_order": 0.41}], "other_imaginary_modes_counted_as_real_per_cm": ["33i", "15i"]}, {"point": "intermediate 3", "what": "an adduct", "molecules": "Ge₂H₉O₇F₂⁺ + 2 H₂O", "free_energy_at_25_C_kJ_per_mol": {"ωB97M-V": 18.0, "PBE0-D3(BJ)": 27.4, "r²SCAN-D4": 10.4, "LC-ωPBE-D3(BJ)": 25.3, "ωB97M-V in C-PCM": 18.4}, "energy_without_thermal_terms_by_ωB97M-V_kJ_per_mol": -64.2, "centre": "Ge6", "centre's_charge": 1.81, "centre's_neighbours": [{"atoms": "Ge6–O5", "group": "OH(Ge), which leaves", "length_ang": 1.95, "bond_order": 0.45, "charge": -0.8, "hydrogen_bonds_accepted": 0}, {"atoms": "Ge6–O7", "group": "OH", "length_ang": 1.819, "bond_order": 0.67, "charge": -0.87, "hydrogen_bonds_accepted": 1, "angle_from_the_leaving_atom": 86}, {"atoms": "Ge6–F8", "group": "F", "length_ang": 1.794, "bond_order": 0.56, "charge": -0.6, "hydrogen_bonds_accepted": 0, "angle_from_the_leaving_atom": 87}, {"atoms": "Ge6–F9", "group": "F", "length_ang": 1.802, "bond_order": 0.56, "charge": -0.61, "hydrogen_bonds_accepted": 0, "angle_from_the_leaving_atom": 175}, {"atoms": "Ge6–O10", "group": "OH₂", "length_ang": 1.959, "bond_order": 0.44, "charge": -0.67, "hydrogen_bonds_accepted": 0, "angle_from_the_leaving_atom": 92}, {"atoms": "Ge6–O13", "group": "OH₂", "length_ang": 2.013, "bond_order": 0.4, "charge": -0.66, "hydrogen_bonds_accepted": 0, "angle_from_the_leaving_atom": 86}]}, {"point": "saddle 4", "what": "Between the two ends of its descents, Ge6–O5 breaks and H25 moves from O10 to O12.", "unstable_mode_per_cm": "66i", "that_mode_mostly_changes": ["O5–Ge6"], "free_energy_at_25_C_kJ_per_mol": {"ωB97M-V": 46.7, "PBE0-D3(BJ)": 51.1, "r²SCAN-D4": 37.3, "LC-ωPBE-D3(BJ)": 53.0, "ωB97M-V in C-PCM": 65.3}, "energy_without_thermal_terms_by_ωB97M-V_kJ_per_mol": -33.7, "centre": "Ge6", "centre's_charge": 1.85, "centre's_neighbours": [{"atoms": "Ge6–O5", "group": "OH(Ge), which leaves", "length_ang": 2.811, "bond_order": 0.07, "charge": -0.83, "hydrogen_bonds_accepted": 0}, {"atoms": "Ge6–O7", "group": "OH", "length_ang": 1.783, "bond_order": 0.77, "charge": -0.85, "hydrogen_bonds_accepted": 0, "angle_from_the_leaving_atom": 72}, {"atoms": "Ge6–F8", "group": "F", "length_ang": 1.762, "bond_order": 0.61, "charge": -0.58, "hydrogen_bonds_accepted": 0, "angle_from_the_leaving_atom": 175}, {"atoms": "Ge6–F9", "group": "F", "length_ang": 1.797, "bond_order": 0.57, "charge": -0.6, "hydrogen_bonds_accepted": 0, "angle_from_the_leaving_atom": 88}, {"atoms": "Ge6–O10", "group": "OH₂", "length_ang": 1.839, "bond_order": 0.6, "charge": -0.69, "hydrogen_bonds_accepted": 0, "angle_from_the_leaving_atom": 77}, {"atoms": "Ge6–O13", "group": "OH₂", "length_ang": 1.994, "bond_order": 0.42, "charge": -0.66, "hydrogen_bonds_accepted": 0, "angle_from_the_leaving_atom": 84}], "other_changing_bonds": [{"atoms": "O10–H25", "length_ang": 1.055, "bond_order": 0.59}, {"atoms": "O12–H25", "length_ang": 1.448, "bond_order": 0.23}]}, {"point": "the products' complex", "molecules": "GeH₄O₃F₂ + GeH₄O₄ + H₃O⁺ + H₂O", "energy_without_thermal_terms_by_ωB97M-V_kJ_per_mol": -59.8, "centre": "Ge6", "centre's_charge": 1.86, "centre's_neighbours": [{"atoms": "Ge6–O5", "group": "OH(Ge), which leaves", "length_ang": 4.822, "bond_order": 0, "charge": -0.81, "hydrogen_bonds_accepted": 1}, {"atoms": "Ge6–O7", "group": "OH", "length_ang": 1.781, "bond_order": 0.75, "charge": -0.82, "hydrogen_bonds_accepted": 1}, {"atoms": "Ge6–F8", "group": "F", "length_ang": 1.765, "bond_order": 0.62, "charge": -0.57, "hydrogen_bonds_accepted": 0}, {"atoms": "Ge6–F9", "group": "F", "length_ang": 1.802, "bond_order": 0.56, "charge": -0.61, "hydrogen_bonds_accepted": 0}, {"atoms": "Ge6–O10", "group": "OH₂", "length_ang": 2.023, "bond_order": 0.4, "charge": -0.68, "hydrogen_bonds_accepted": 0}, {"atoms": "Ge6–O13", "group": "OH", "length_ang": 1.792, "bond_order": 0.72, "charge": -0.81, "hydrogen_bonds_accepted": 1}]}], "barrier": {"range_over_the_methods_kJ_per_mol": 18.7, "that_range_as_percent_of_ωB97M-V's_barrier": 36, "by_ωB97M-V_it_runs": "from the separate reactants to saddle 2", "its_parts_by_ωB97M-V_kJ_per_mol": {"the_continuum": -102.7, "zero_point_energy": 21.1, "thermal_enthalpy": -8.8, "minus_T_times_entropy": 77.5}, "the_same_rise_by_the_structures'_B3LYP-D4_kJ_per_mol": 44.2}, "rates": [{"celsius": 25, "barrier_by_ωB97M-V_kJ_per_mol": 52.4, "log10_of_the_rate_per_second_with_1_mol_per_L_of_etchant": {"ωB97M-V": 3.6, "PBE0-D3(BJ)": 2.7, "r²SCAN-D4": 4.6, "LC-ωPBE-D3(BJ)": 2.2, "ωB97M-V in C-PCM": 1.3}, "log10_of_the_dilute_rate_constant_from_the_separate_reactants_by_ωB97M-V_L_per_mol_s": 3.6}, {"celsius": 80, "barrier_by_ωB97M-V_kJ_per_mol": 65.9, "log10_of_the_rate_per_second_with_1_mol_per_L_of_etchant": {"ωB97M-V": 3.1, "PBE0-D3(BJ)": 2.3, "r²SCAN-D4": 4.0, "LC-ωPBE-D3(BJ)": 2.0, "ωB97M-V in C-PCM": 1.2}}, {"celsius": 160, "barrier_by_ωB97M-V_kJ_per_mol": 85.2, "log10_of_the_rate_per_second_with_1_mol_per_L_of_etchant": {"ωB97M-V": 2.7, "PBE0-D3(BJ)": 2.0, "r²SCAN-D4": 3.4, "LC-ωPBE-D3(BJ)": 1.7, "ωB97M-V in C-PCM": 1.1}}], "another_path": {"mechanism": "associative: the centre takes a new group, and the bond breaks afterwards", "points": ["the reactants' complex", "saddle 1", "intermediate 1", {"point": "saddle 5", "what": "Between the two ends of its descents, H25 moves from O7 to O13.", "unstable_mode_per_cm": "473i", "that_mode_mostly_changes": ["O7–H25", "O13–H25"], "free_energy_at_25_C_kJ_per_mol": {"ωB97M-V": 28.8, "PBE0-D3(BJ)": 22.0, "r²SCAN-D4": 14.5, "LC-ωPBE-D3(BJ)": 28.0, "ωB97M-V in C-PCM": 41.7}, "energy_without_thermal_terms_by_ωB97M-V_kJ_per_mol": -51.0, "centre": "Ge6", "centre's_charge": 1.84, "centre's_neighbours": [{"atoms": "Ge6–O5", "group": "O(Ge), which leaves", "length_ang": 1.783, "bond_order": 0.7, "charge": -0.93, "hydrogen_bonds_accepted": 0}, {"atoms": "Ge6–O7", "group": "OH", "length_ang": 1.904, "bond_order": 0.52, "charge": -0.77, "hydrogen_bonds_accepted": 1, "angle_from_the_leaving_atom": 90}, {"atoms": "Ge6–F8", "group": "F", "length_ang": 1.83, "bond_order": 0.53, "charge": -0.62, "hydrogen_bonds_accepted": 0, "angle_from_the_leaving_atom": 93}, {"atoms": "Ge6–F9", "group": "F", "length_ang": 1.776, "bond_order": 0.61, "charge": -0.58, "hydrogen_bonds_accepted": 0, "angle_from_the_leaving_atom": 114}, {"atoms": "Ge6–O11", "group": "OH", "length_ang": 1.815, "bond_order": 0.68, "charge": -0.82, "hydrogen_bonds_accepted": 1, "angle_from_the_leaving_atom": 126}], "other_changing_bonds": [{"atoms": "O7–H25", "length_ang": 1.239, "bond_order": 0.39}, {"atoms": "O13–H25", "length_ang": 1.178, "bond_order": 0.45}]}, {"point": "intermediate 4", "what": "an adduct", "molecules": "Ge₂H₅O₆F₂⁻ + 2 H₃O⁺ + H₂O", "free_energy_at_25_C_kJ_per_mol": {"ωB97M-V": 27.2, "PBE0-D3(BJ)": 23.6, "r²SCAN-D4": 16.5, "LC-ωPBE-D3(BJ)": 28.8, "ωB97M-V in C-PCM": 46.8}, "energy_without_thermal_terms_by_ωB97M-V_kJ_per_mol": -62.1, "centre": "Ge6", "centre's_charge": 1.82, "centre's_neighbours": [{"atoms": "Ge6–O5", "group": "O(Ge), which leaves", "length_ang": 1.79, "bond_order": 0.69, "charge": -0.93, "hydrogen_bonds_accepted": 0}, {"atoms": "Ge6–O7", "group": "OH", "length_ang": 1.783, "bond_order": 0.77, "charge": -0.87, "hydrogen_bonds_accepted": 0, "angle_from_the_leaving_atom": 116}, {"atoms": "Ge6–F8", "group": "F", "length_ang": 1.886, "bond_order": 0.43, "charge": -0.59, "hydrogen_bonds_accepted": 1, "angle_from_the_leaving_atom": 91}, {"atoms": "Ge6–F9", "group": "F", "length_ang": 1.843, "bond_order": 0.5, "charge": -0.64, "hydrogen_bonds_accepted": 0, "angle_from_the_leaving_atom": 93}, {"atoms": "Ge6–O11", "group": "OH", "length_ang": 1.817, "bond_order": 0.67, "charge": -0.81, "hydrogen_bonds_accepted": 1, "angle_from_the_leaving_atom": 120}]}, {"point": "saddle 6", "what": "Between the two ends of its descents, H20 moves from O12 to O5.", "unstable_mode_per_cm": "459i", "that_mode_mostly_changes": ["O5–H20", "O12–H20"], "free_energy_at_25_C_kJ_per_mol": {"ωB97M-V": 23.2, "PBE0-D3(BJ)": 20.1, "r²SCAN-D4": 10.2, "LC-ωPBE-D3(BJ)": 23.7}, "energy_without_thermal_terms_by_ωB97M-V_kJ_per_mol": -51.7, "note": "By ωB97M-V, with the thermal terms, it lies under a neighbouring minimum, and so is no barrier from that side.", "centre": "Ge6", "centre's_charge": 1.84, "centre's_neighbours": [{"atoms": "Ge6–O5", "group": "OH(Ge), which leaves", "length_ang": 1.928, "bond_order": 0.48, "charge": -0.85, "hydrogen_bonds_accepted": 0}, {"atoms": "Ge6–O7", "group": "OH", "length_ang": 1.787, "bond_order": 0.74, "charge": -0.85, "hydrogen_bonds_accepted": 1, "angle_from_the_leaving_atom": 88}, {"atoms": "Ge6–F8", "group": "F", "length_ang": 1.826, "bond_order": 0.54, "charge": -0.62, "hydrogen_bonds_accepted": 0, "angle_from_the_leaving_atom": 178}, {"atoms": "Ge6–F9", "group": "F", "length_ang": 1.773, "bond_order": 0.6, "charge": -0.58, "hydrogen_bonds_accepted": 0, "angle_from_the_leaving_atom": 88}, {"atoms": "Ge6–O10", "group": "OH", "length_ang": 1.804, "bond_order": 0.69, "charge": -0.81, "hydrogen_bonds_accepted": 1, "angle_from_the_leaving_atom": 88}], "other_changing_bonds": [{"atoms": "O5–H20", "length_ang": 1.206, "bond_order": 0.41}, {"atoms": "O12–H20", "length_ang": 1.207, "bond_order": 0.41}]}, {"point": "intermediate 5", "what": "an adduct", "molecules": "Ge₂H₆O₆F₂ + H₃O⁺ + 2 H₂O", "free_energy_at_25_C_kJ_per_mol": {"ωB97M-V": 25.4, "PBE0-D3(BJ)": 26.5, "r²SCAN-D4": 16.3, "LC-ωPBE-D3(BJ)": 29.8, "ωB97M-V in C-PCM": 39.7}, "energy_without_thermal_terms_by_ωB97M-V_kJ_per_mol": -61.0, "centre": "Ge6", "centre's_charge": 1.85, "centre's_neighbours": [{"atoms": "Ge6–O5", "group": "OH(Ge), which leaves", "length_ang": 1.972, "bond_order": 0.42, "charge": -0.8, "hydrogen_bonds_accepted": 0}, {"atoms": "Ge6–O7", "group": "OH", "length_ang": 1.784, "bond_order": 0.74, "charge": -0.84, "hydrogen_bonds_accepted": 0, "angle_from_the_leaving_atom": 83}, {"atoms": "Ge6–F8", "group": "F", "length_ang": 1.81, "bond_order": 0.56, "charge": -0.61, "hydrogen_bonds_accepted": 0, "angle_from_the_leaving_atom": 178}, {"atoms": "Ge6–F9", "group": "F", "length_ang": 1.765, "bond_order": 0.62, "charge": -0.57, "hydrogen_bonds_accepted": 0, "angle_from_the_leaving_atom": 88}, {"atoms": "Ge6–O10", "group": "OH", "length_ang": 1.798, "bond_order": 0.71, "charge": -0.81, "hydrogen_bonds_accepted": 1, "angle_from_the_leaving_atom": 87}]}, {"point": "saddle 7", "what": "Between the two ends of its descents, Ge6–O5 breaks.", "unstable_mode_per_cm": "37i", "that_mode_mostly_changes": ["O5–Ge6"], "free_energy_at_25_C_kJ_per_mol": {"ωB97M-V": 55.8, "PBE0-D3(BJ)": 52.9, "r²SCAN-D4": 48.9, "LC-ωPBE-D3(BJ)": 62.2, "ωB97M-V in C-PCM": 82.3}, "energy_without_thermal_terms_by_ωB97M-V_kJ_per_mol": -31.3, "centre": "Ge6", "centre's_charge": 1.92, "centre's_neighbours": [{"atoms": "Ge6–O5", "group": "OH(Ge), which leaves", "length_ang": 2.975, "bond_order": 0.06, "charge": -0.86, "hydrogen_bonds_accepted": 0}, {"atoms": "Ge6–O7", "group": "OH", "length_ang": 1.734, "bond_order": 0.88, "charge": -0.84, "hydrogen_bonds_accepted": 0, "angle_from_the_leaving_atom": 79}, {"atoms": "Ge6–F8", "group": "F", "length_ang": 1.742, "bond_order": 0.66, "charge": -0.55, "hydrogen_bonds_accepted": 0, "angle_from_the_leaving_atom": 71}, {"atoms": "Ge6–F9", "group": "F", "length_ang": 1.751, "bond_order": 0.65, "charge": -0.56, "hydrogen_bonds_accepted": 0, "angle_from_the_leaving_atom": 171}, {"atoms": "Ge6–O13", "group": "OH", "length_ang": 1.775, "bond_order": 0.74, "charge": -0.8, "hydrogen_bonds_accepted": 2, "angle_from_the_leaving_atom": 78}]}, "the products' complex"], "barrier_at_25_C_kJ_per_mol": {"ωB97M-V": 55.8, "PBE0-D3(BJ)": 52.9, "r²SCAN-D4": 48.9, "LC-ωPBE-D3(BJ)": 62.2, "ωB97M-V in C-PCM": 82.3}}, "other_minima": [{"point": "intermediate 6", "what": "an adduct", "molecules": "Ge₂H₉O₇F₂⁺ + 2 H₂O", "free_energy_at_25_C_kJ_per_mol": {"ωB97M-V": 6.8, "PBE0-D3(BJ)": 13.2, "r²SCAN-D4": -1.8, "LC-ωPBE-D3(BJ)": 12.5, "ωB97M-V in C-PCM": 10.6}, "energy_without_thermal_terms_by_ωB97M-V_kJ_per_mol": -80.0, "centre": "Ge6", "centre's_charge": 1.81, "centre's_neighbours": [{"atoms": "Ge6–O5", "group": "O(Ge), which leaves", "length_ang": 1.81, "bond_order": 0.66, "charge": -0.94, "hydrogen_bonds_accepted": 0}, {"atoms": "Ge6–O7", "group": "OH₂", "length_ang": 1.934, "bond_order": 0.47, "charge": -0.68, "hydrogen_bonds_accepted": 0, "angle_from_the_leaving_atom": 89}, {"atoms": "Ge6–F8", "group": "F", "length_ang": 1.805, "bond_order": 0.55, "charge": -0.61, "hydrogen_bonds_accepted": 0, "angle_from_the_leaving_atom": 174}, {"atoms": "Ge6–F9", "group": "F", "length_ang": 1.798, "bond_order": 0.56, "charge": -0.61, "hydrogen_bonds_accepted": 0, "angle_from_the_leaving_atom": 95}, {"atoms": "Ge6–O10", "group": "OH₂", "length_ang": 1.976, "bond_order": 0.42, "charge": -0.68, "hydrogen_bonds_accepted": 0, "angle_from_the_leaving_atom": 89}, {"atoms": "Ge6–O13", "group": "OH₂", "length_ang": 1.995, "bond_order": 0.42, "charge": -0.67, "hydrogen_bonds_accepted": 0, "angle_from_the_leaving_atom": 95}]}], "net_reaction": {"about": "That bond's reaction with the neutral reagent, between separate molecules in the continuum with no explicit water, each at 1 mol/L but for water, which is pure. Against eight measured equilibria, ωB97M-V's net reactions are 28 kJ/mol (109%) too favourable for the four in which HF replaces a borate's OH, and 6 (47%) off on average for the rest.", "smiles": "O + [OH][Ge]([OH])([OH])[O][Ge]([OH])([F])[F] >> [OH][Ge]([OH])([F])[F] + [OH][Ge]([OH])([OH])[OH]", "free_energy_at_25_C_kJ_per_mol": {"ωB97M-V": -7.5, "PBE0-D3(BJ)": -7.4, "r²SCAN-D4": -7.8, "LC-ωPBE-D3(BJ)": -7.5, "CCSD(T)": -6.0, "ωB97M-V in C-PCM": -3.8}, "energy_without_thermal_terms_by_ωB97M-V_kJ_per_mol": 11.1}, "other_saddles_or_held_points": {"about": "These are the structures' own B3LYP-D4 energies, with no thermal terms, above the reactants' complex. None is on the paths above.", "list": [{"between": ["intermediate 6", "intermediate 2"], "is_a_saddle": true, "energy_kJ_per_mol": -5.1, "changing_bonds_ang": ["O–H 1.20", "O–H 1.21"]}, {"between": ["intermediate 3", "an adduct"], "is_a_saddle": true, "energy_kJ_per_mol": 17.0, "changing_bonds_ang": ["O–H 1.21", "O–H 1.20"]}, {"between": ["the products' complex", "an adduct"], "is_a_saddle": true, "energy_kJ_per_mol": 30.3, "changing_bonds_ang": ["O–Ge 2.69"]}]}, "starts_in_the_search": 9948, "series": ["Ge–OGe(OH)₃, with OH or F on the centre, in which what changes is the number of F groups on the centre", "M(OH)F₂–OM(OH)₃, in which what changes is the element M", "Ge(OH)F₂–OGe(OH)₃ with each etchant"], "structures_ang": {"the separate cluster": ["O 1.131 0.783 0.868", "Ge -0.602 0.961 0.509", "O -1.094 2.506 -0.176", "O -1.677 0.795 1.894", "O -0.863 -0.346 -0.683", "Ge 0.219 -1.614 -1.197", "O 1.834 -1.576 -0.527", "F -0.522 -3.158 -0.874", "F 0.297 -1.611 -2.938", "H 1.449 1.321 1.614", "H -0.600 2.736 -0.981", "H -1.491 0.001 2.423", "H 1.917 -0.797 0.069"], "the reactants' complex": ["O 1.373 1.597 -1.346", "Ge 0.515 1.897 0.175", "O 0.833 3.570 0.634", "O 1.128 0.689 1.303", "O -1.252 1.744 -0.041", "Ge -2.364 0.423 -0.244", "O -1.895 -1.140 0.392", "F -3.882 0.954 0.427", "F -2.726 0.180 -1.928", "O 0.120 -2.225 -1.031", "O 2.115 -1.719 0.452", "O -0.708 -0.715 2.736", "O 0.395 -0.497 -2.863", "H 1.451 2.390 -1.903", "H 0.350 3.839 1.434", "H 0.436 0.277 1.884", "H -1.496 -1.054 1.309", "H -0.666 -1.910 -0.501", "H 0.955 -2.073 -0.431", "H 0.223 -1.555 -1.820", "H 2.942 -1.654 -0.051", "H 1.898 -0.797 0.736", "H -1.261 -0.274 3.401", "H -0.314 -1.479 3.189", "H 1.056 -0.747 -3.528", "H 0.776 0.278 -2.385"], "saddle 1": ["O 2.214 1.284 -0.774", "Ge 0.547 1.653 -1.282", "O 0.643 3.061 -2.335", "O -0.380 1.859 0.203", "O -0.141 0.298 -2.219", "Ge -0.447 -1.377 -1.844", "O 0.083 -2.039 -0.313", "F -2.063 -1.828 -2.312", "F 0.498 -2.270 -3.016", "O 2.150 -0.782 0.815", "O -2.313 0.079 -0.040", "O -1.272 -1.520 1.888", "O 0.599 0.471 2.388", "H 2.872 1.347 -1.488", "H -0.223 3.342 -2.677", "H -1.204 1.288 0.156", "H -0.519 -1.905 0.484", "H -0.663 -0.887 2.330", "H 0.276 1.132 1.728", "H 2.334 -0.033 0.160", "H -2.263 -0.508 0.744", "H 1.480 -1.370 0.352", "H -3.252 0.257 -0.198", "H -1.492 -2.206 2.537", "H 0.931 0.967 3.153", "H 1.605 -0.314 1.562"], "intermediate 1": ["O 2.435 2.542 1.532", "Ge 1.241 1.623 0.613", "O -0.431 1.939 1.165", "O 1.258 1.918 -1.138", "O 1.718 -0.057 0.751", "Ge 0.975 -1.546 1.349", "O -0.789 -1.852 1.505", "F 1.164 -1.138 3.104", "F 2.075 -2.913 1.509", "O -2.381 0.019 -1.963", "O 0.282 -0.310 -2.360", "O -2.224 0.126 0.540", "O 0.805 -2.106 -0.563", "H 2.305 3.504 1.467", "H -0.487 2.178 2.107", "H 0.924 2.795 -1.393", "H -1.742 -0.700 0.862", "H 0.678 -0.504 -3.224", "H -2.314 0.066 -0.506", "H -1.445 -0.145 -2.244", "H -1.596 0.884 0.759", "H 0.594 -1.393 -1.261", "H -1.043 -1.867 2.445", "H 0.670 0.548 -2.056", "H -2.892 -0.746 -2.272", "H 0.221 -2.866 -0.728"], "saddle 2": ["O 2.458 2.909 0.772", "Ge 1.154 1.723 0.750", "O 0.843 0.903 2.304", "O -0.408 2.469 0.279", "O 1.657 0.482 -0.370", "Ge 1.536 -1.311 -0.494", "O 0.187 -1.353 1.050", "F 2.775 -1.808 0.691", "F 2.640 -1.315 -1.916", "O -0.126 -0.497 -2.215", "O -1.965 0.773 -0.924", "O -2.489 -1.156 0.734", "O 0.777 -2.842 -1.037", "H 2.245 3.690 1.312", "H 0.261 1.396 2.906", "H -0.303 3.284 -0.243", "H -0.789 -1.342 0.852", "H -2.271 0.084 -0.245", "H -2.996 -1.893 0.353", "H -0.435 -1.247 -2.750", "H -2.914 -0.953 1.584", "H -1.427 1.479 -0.429", "H 0.339 -0.639 1.723", "H -1.286 0.282 -1.505", "H 0.327 0.100 -2.836", "H 0.210 -3.219 -0.346"], "intermediate 2": ["O 2.180 -1.431 0.195", "Ge 0.982 -1.405 -1.130", "O -0.127 -2.800 -0.976", "O 1.936 -1.420 -2.618", "O -0.056 -0.012 -1.011", "Ge -1.654 0.308 -0.171", "O -2.374 -1.565 -0.396", "F -2.444 0.708 -1.753", "F -3.212 0.756 0.656", "O -0.955 -0.216 1.472", "O 1.403 0.343 1.970", "O 1.410 2.665 0.709", "O -1.104 2.208 0.003", "H 3.102 -1.503 -0.108", "H 0.277 -3.634 -0.684", "H 1.384 -1.429 -3.419", "H -3.004 -1.633 -1.135", "H 1.865 -0.317 1.367", "H 1.543 3.472 1.234", "H 0.366 0.120 1.824", "H 2.020 2.737 -0.045", "H 1.528 1.245 1.546", "H -1.639 -2.221 -0.581", "H -1.676 2.731 0.592", "H -1.596 -0.099 2.191", "H -0.150 2.392 0.266"], "saddle 3": ["O 1.126 1.615 2.326", "Ge -0.337 0.660 2.083", "O -0.552 -0.538 3.354", "O -1.842 1.610 1.964", "O -0.338 -0.139 0.475", "Ge -0.310 0.799 -1.194", "O 0.639 2.117 -0.364", "F -1.161 -0.612 -1.918", "F -0.451 1.706 -2.751", "O 1.361 -0.075 -1.773", "O 1.401 -2.704 -1.738", "O -0.262 -2.548 0.355", "O -2.108 1.565 -0.687", "H 1.302 2.053 1.463", "H 0.276 -0.982 3.605", "H -1.860 2.412 2.512", "H 0.562 2.964 -0.830", "H 1.034 -3.112 -2.540", "H 0.125 -2.916 1.168", "H 1.399 -1.084 -1.776", "H 0.376 -2.746 -0.386", "H 2.280 -3.101 -1.619", "H -0.310 -1.334 0.441", "H -2.325 2.395 -1.147", "H 2.155 0.257 -1.318", "H -2.181 1.736 0.295"], "intermediate 3": ["O 1.221 1.590 2.394", "Ge -0.257 0.672 2.148", "O -0.301 -0.523 3.434", "O -1.747 1.635 1.972", "O -0.266 -0.145 0.532", "Ge -0.218 0.798 -1.173", "O 0.690 2.108 -0.295", "F -1.046 -0.626 -1.884", "F -0.338 1.698 -2.729", "O 1.465 -0.064 -1.686", "O 1.498 -2.664 -1.808", "O -0.002 -2.611 0.492", "O -2.024 1.533 -0.676", "H 1.403 2.047 1.545", "H -1.166 -0.958 3.524", "H -1.775 2.437 2.522", "H 0.550 2.976 -0.704", "H 1.076 -3.007 -2.613", "H 0.508 -2.787 -0.335", "H 1.498 -1.078 -1.745", "H -0.852 -3.069 0.383", "H 2.380 -3.071 -1.782", "H -0.185 -1.211 0.519", "H -2.259 2.348 -1.155", "H 2.240 0.241 -1.182", "H -2.093 1.730 0.303"], "saddle 4": ["O -1.466 -2.127 2.579", "Ge -1.122 -0.919 1.341", "O -0.800 -1.855 -0.155", "O -2.378 0.303 1.091", "O 0.293 0.110 1.610", "Ge 2.016 0.711 -0.529", "O 2.978 -0.100 0.734", "F 3.045 0.945 -1.940", "F 2.185 2.358 0.171", "O 0.365 1.210 -1.169", "O -1.273 -0.260 -2.397", "O -1.269 2.609 0.098", "O 1.535 -1.114 -1.173", "H -1.741 -1.738 3.427", "H -1.000 -2.804 -0.086", "H -3.243 -0.052 0.823", "H 3.383 0.559 1.323", "H -0.941 -0.632 -3.229", "H -0.894 3.132 0.824", "H -0.251 0.573 -1.717", "H -1.791 1.890 0.527", "H -1.327 -1.013 -1.772", "H 1.029 -0.364 2.035", "H 0.682 -1.499 -0.804", "H -0.250 1.850 -0.598", "H 2.237 -1.771 -1.016"], "the products' complex": ["O -1.194 -1.709 -1.137", "Ge -2.291 -0.958 0.053", "O -1.666 -1.032 1.697", "O -3.932 -1.614 0.029", "O -2.421 0.691 -0.627", "Ge 1.863 0.605 1.585", "O 1.058 -0.983 1.547", "F 3.544 0.676 2.119", "F 1.247 0.950 3.243", "O 2.667 0.319 -0.249", "O 0.900 -0.282 -2.089", "O -0.239 1.893 -1.308", "O 1.150 2.087 0.872", "H -0.980 -2.631 -0.915", "H -0.676 -0.995 1.708", "H -4.054 -2.340 0.664", "H 1.253 -1.489 0.740", "H 1.151 -0.522 -2.994", "H -1.135 1.497 -1.027", "H 3.424 -0.292 -0.270", "H 0.230 1.124 -1.779", "H 0.182 -0.903 -1.799", "H 0.295 2.031 -0.453", "H 0.669 2.596 1.547", "H 2.034 0.036 -0.985", "H -3.078 1.246 -0.173"], "saddle 5": ["O 2.352 0.667 -0.728", "Ge 1.216 1.796 0.059", "O 0.730 1.238 1.683", "O 1.898 3.409 0.277", "O -0.183 1.773 -0.983", "Ge -1.828 1.085 -0.966", "O -1.196 -0.446 -1.904", "F -2.521 2.540 -0.100", "F -2.812 1.507 -2.383", "O 0.581 -2.948 0.794", "O -2.503 -0.005 0.319", "O -0.678 -0.934 1.877", "O 0.938 -1.488 -1.460", "H 3.203 0.573 -0.269", "H 1.376 1.435 2.384", "H 2.317 3.754 -0.529", "H -1.870 -1.134 -2.030", "H -0.192 -1.732 1.483", "H 0.850 -2.072 -0.661", "H 1.382 -3.230 1.268", "H -3.070 0.505 0.924", "H 0.041 -3.750 0.692", "H -1.439 -0.668 1.247", "H -0.051 -0.137 1.864", "H -0.108 -0.980 -1.653", "H 1.566 -0.758 -1.205"], "intermediate 4": ["O 1.927 3.256 0.506", "Ge 1.235 1.660 0.214", "O 2.379 0.525 -0.559", "O 0.890 0.964 1.823", "O -0.123 1.716 -0.877", "Ge -1.765 1.012 -0.996", "O -2.645 1.356 -2.508", "F -1.083 -0.522 -1.856", "F -2.547 2.426 -0.111", "O 0.699 -3.128 0.611", "O -2.364 -0.126 0.286", "O -0.598 -1.168 1.806", "O 1.167 -1.576 -1.444", "H 1.950 3.813 -0.291", "H 3.215 0.405 -0.077", "H 0.541 1.613 2.459", "H -3.194 2.150 -2.395", "H -0.112 -1.940 1.375", "H 1.038 -2.224 -0.678", "H 1.475 -3.459 1.095", "H -2.943 0.356 0.900", "H 0.159 -3.911 0.407", "H -1.331 -0.833 1.165", "H 0.044 -0.388 1.883", "H 0.256 -1.174 -1.640", "H 1.732 -0.803 -1.098"], "saddle 6": ["O 3.141 -0.185 1.404", "Ge 1.978 -0.099 0.081", "O 2.662 0.748 -1.304", "O 1.428 -1.691 -0.509", "O 0.459 0.680 0.605", "Ge -0.615 0.270 2.153", "O 0.787 -0.615 2.823", "F -1.651 -0.064 3.619", "F -0.783 2.014 2.422", "O -1.840 -0.454 1.046", "O -1.387 0.205 -2.896", "O -0.622 2.030 -1.078", "O -1.105 -1.662 -1.084", "H 2.634 -0.383 2.220", "H 3.148 1.553 -1.056", "H 2.092 -2.204 -1.000", "H 0.579 -1.024 3.679", "H -2.283 0.286 -3.265", "H -1.447 -1.202 -0.231", "H -0.088 1.358 -0.229", "H -2.601 -0.814 1.532", "H -0.793 0.137 -3.663", "H -1.405 2.462 -0.697", "H -0.952 1.415 -1.792", "H -0.107 -1.766 -0.943", "H -1.226 -0.996 -1.837"], "intermediate 5": ["O 3.245 0.314 0.695", "Ge 1.748 -0.050 -0.149", "O 1.851 0.457 -1.839", "O 1.314 -1.768 -0.330", "O 0.344 0.823 0.596", "Ge -0.545 0.153 2.224", "O 1.013 -0.685 2.458", "F -1.305 -0.481 3.740", "F -0.699 1.828 2.757", "O -1.884 -0.411 1.164", "O -0.766 0.209 -2.793", "O -1.059 2.223 -0.949", "O -1.247 -1.603 -1.042", "H 3.142 0.181 1.654", "H 2.218 1.349 -1.960", "H 1.357 -2.238 0.522", "H 1.001 -1.322 3.191", "H -0.968 0.074 -3.732", "H -1.578 -1.122 -0.204", "H -0.241 1.420 -0.042", "H -2.590 -0.844 1.674", "H 0.213 0.287 -2.714", "H -1.952 2.338 -0.587", "H -1.162 1.630 -1.729", "H -0.301 -1.856 -0.817", "H -1.150 -0.903 -1.790"], "saddle 7": ["O 1.436 0.390 2.525", "Ge -0.032 1.043 1.809", "O -0.539 2.311 2.924", "O -1.315 -0.231 1.646", "O 0.099 1.588 0.136", "Ge -1.842 0.629 -1.905", "O -2.818 0.600 -0.472", "F -1.274 2.210 -2.367", "F -2.950 0.304 -3.221", "O -0.223 -2.089 0.130", "O 2.194 -1.516 0.664", "O 2.050 0.332 -1.284", "O -0.539 -0.568 -2.044", "H 1.811 -0.336 1.971", "H -1.328 2.792 2.623", "H -1.750 -0.484 2.479", "H -2.339 0.273 0.334", "H 0.915 1.257 -0.318", "H -0.727 -1.508 0.785", "H -0.349 -1.632 -0.753", "H 2.897 -2.184 0.686", "H 0.780 -1.965 0.365", "H 2.385 -0.903 -0.092", "H 2.698 0.736 -1.882", "H 1.325 -0.007 -1.846", "H -0.564 -1.042 -2.896"], "intermediate 6": ["O -0.977 -0.654 -3.375", "Ge 0.014 -0.772 -1.918", "O 1.769 -0.609 -2.243", "O -0.337 -2.363 -1.207", "O -0.335 0.498 -0.773", "Ge 0.607 1.568 0.342", "O -1.029 1.938 1.306", "F 1.507 2.501 1.598", "F 0.417 3.043 -0.669", "O 1.031 -0.009 1.454", "O -0.693 -1.933 1.451", "O -2.558 0.015 1.822", "O 2.375 1.224 -0.514", "H -0.832 0.174 -3.864", "H 2.236 -1.439 -2.439", "H -0.941 -2.902 -1.745", "H -2.001 -0.792 1.691", "H -0.635 -2.272 0.524", "H -3.280 -0.054 1.177", "H 0.357 -0.774 1.500", "H -1.679 1.136 1.511", "H -0.538 -2.686 2.042", "H -0.895 2.441 2.127", "H 2.755 2.016 -0.935", "H 1.329 0.199 2.356", "H 2.333 0.502 -1.218"]}, "run_times": ["search by a learned potential (OrbMol-v2) plus a model of solvation (26 atoms): 940 s on 32 vCPUs (AMD EPYC).", "convergence of saddles, with the descents to their ends, by B3LYP-D4 in C-PCM water, in PySCF, 10 runs (26 atoms): 241 to 1,506 s each on 16 vCPUs (AMD EPYC, Intel Xeon).", "relaxation of the lowest candidates by B3LYP-D4 in C-PCM water, in PySCF, 9 runs (26 atoms): 39 to 802 s each on 16 vCPUs (AMD EPYC, Intel Xeon).", "vibrations by B3LYP-D4 in C-PCM water, in PySCF, 15 runs (26 atoms): 522 to 856 s each on 32 vCPUs (AMD EPYC, Intel Xeon).", "def2-TZVPD single points in PySCF, in four functionals in SMD water, and in ωB97M-V also in C-PCM and a vacuum, 17 runs (26 atoms): 565 to 883 s each on 8 vCPUs (AMD EPYC, Intel Xeon).", "search by a learned potential (OrbMol-v2) plus a model of solvation, 2 runs (13 atoms): 103 to 310 s each on 16 vCPUs (AMD EPYC).", "relaxation of the lowest candidates by B3LYP-D4 in C-PCM water, in PySCF (13 atoms): 231 s on 8 vCPUs (AMD EPYC).", "vibrations by B3LYP-D4 in C-PCM water, in PySCF (13 atoms): 226 s on 16 vCPUs (AMD EPYC).", "relaxation of the lowest candidates by B3LYP-D4 in C-PCM water, in PySCF, 4 runs (3 to 13 atoms): 17 to 107 s each on 4 vCPUs (AMD EPYC, Intel Xeon).", "vibrations by B3LYP-D4 in C-PCM water, in PySCF, 4 runs (3 to 13 atoms): 7 to 149 s each on 4 vCPUs (AMD EPYC, Intel Xeon).", "search by a learned potential (OrbMol-v2) plus a model of solvation, 3 runs (3 to 9 atoms): 10 to 198 s each on 4 vCPUs (AMD EPYC, Intel Xeon).", "def2-TZVPD single points in PySCF, in four functionals in SMD water, and in ωB97M-V also in C-PCM and a vacuum, 5 runs (3 to 13 atoms): 18 to 304 s each on 4 vCPUs (AMD EPYC)."]}